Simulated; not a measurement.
{"formula": "Ce3RhPt2InPb2", "space_group": "Amm2", "property": "plasma frequency and Fermi velocity", "method": {"name": "r²SCAN", "program": "The DFT code and BoltzTraP2 26.3.1", "known_error": "In our tests on 28 metals, its plasma frequencies missed the measured ones by 13% in the median and were mostly too high, most of all in the magnets Fe and FeSn, at 1.7 and 2.6 times the measured."}, "notes": ["BoltzTraP2 interpolated the bands from 1160 irreducible k-points. The sums over the Fermi surface are at 300 K, without spin–orbit coupling. The plasma frequency is Drude's, unscreened. All electrons are taken to have one mean free path λ, which isn't calculated. Correlations that make electrons heavier are left out.", "These are the figures of the magnetic order that is given, and can change much with that order.", "Where Ce's 4f states lie at the Fermi level, their correlation can make the real velocity and plasma frequency far lower.", "The remaining notes are on the crystal's structure and ground state.", "r²SCAN leaves the 4f electron of trivalent Ce at the Fermi level, which can make an insulator a metal. A partly filled 4f shell has several states in r²SCAN, and a calculation can end in one that is up to 0.1 eV per atom above the lowest.", "r²SCAN can give a metal moments that are too large, or that the real one lacks, and can choose the wrong order."], "structure": {"cell": {"a": 4.022, "b": 13.579, "c": 7.777}, "sites": [["Ce", "2a", 0, 0, 0], ["Ce", "4d", 0, 0.2043, 0.3767], ["Rh", "2a", 0, 0, 0.5817], ["Pt", "4e", 0.5, 0.1626, 0.0919], ["In", "2b", 0.5, 0, 0.3345], ["Pb", "4e", 0.5, 0.1261, 0.7086]], "relaxed_in": "r²SCAN", "starting_structure": "a calculated one from the Open Quantum Materials Database"}, "values": {"plasma_frequency_eV": 2.15, "rms_fermi_velocity_1e5_m_per_s": 1.96, "resistivity_times_mean_free_path_1e-16_ohm_m2": 26.9, "lowest_plasma_frequency_eV": 1.57, "highest_plasma_frequency_eV": 2.92, "resistivity_times_mean_free_path_along_best_axis_1e-16_ohm_m2": 14.1, "resistivity_times_mean_free_path_along_worst_axis_1e-16_ohm_m2": 58.1, "spin_polarisation_of_current_percent": -7}, "ground_state": {"method": "r²SCAN", "program": "dft", "energy_above_hull_meV_per_atom": 0, "magnetic_order": "ferrimagnetic"}, "notes_on_the_results": {"notes": ["The plasma frequency is 2.92 eV along a, 1.70 along c and 1.57 along b, with a root mean square of 2.15.", "The resistivity times λ is 14.1 × 10⁻¹⁶ Ω m² along a, 42.5 along c and 58.1 along b, with a harmonic mean of 26.9.", "The mean plasma frequency is 1.47 eV for the majority spin and 1.57 eV for the minority spin, which add in squares. In these sums the two spins have 0.58 and 0.51 states per eV and atom, with root-mean-square velocities of 1.83 and 2.10 × 10⁵ m/s. With one relaxation time, the current's spin polarisation is 7%, in favour of the minority spin."]}, "run_times": {"this_property": ["r²SCAN single point with band energies, 8 runs (9 atoms, 480 k-points, spin-polarised): from 2.2 min (bands at 70 k-points) to 6.5 min (bands at 580 k-points) on 16 vCPUs, summing to 40 min.", "BoltzTraP2, band interpolation and Boltzmann transport, 4 runs (9 atoms, 16 bands): from 4 s (70 irreducible k-points) to 11 s (1,160 irreducible k-points) on 4 vCPUs (Intel Xeon), summing to 25 s.", "Together these used 11 vCPU-hours."]}}